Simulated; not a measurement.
{"formula": "TaNbNi14", "space_group": "P4/mmm", "property": "magnetocrystalline anisotropy and orbital moments", "method": {"name": "r²SCAN with spin–orbit coupling, in the projected form, by second variation, summed by tetrahedra", "program": "dft", "known_error": "On 20 ferromagnetic metals in our tests, given their measured structures and orders, it had the measured easy direction for 16 and the anisotropy constant within a factor of two for 10, but another order can reverse its sign. r²SCAN has no unique form for spins that can tilt. On 60 random magnets with small cells, in the DFT code but with smearing, older PAW data and coarser k-meshes, the spin–orbit part in its multicollinear form, which we trust less, differed from the projected form's by a median of 21%, and had the other sign for 6. In the projected form, second variation came within 10% of self-consistent runs for 56 of the 58 of those that had both."}, "notes": ["The anisotropy field is 2K/M, the magnetic hardness is √(K/μ₀M²), and the bound on the energy product is for a coercivity as large as that field.", "With so heavy an element, second variation can be a third off a self-consistent result.", "The anisotropy is for 0 K, and includes the dipolar energy. We haven't tested the orbital moments against measurements.", "An element's sites are numbered as they come in the structure.", "The remaining notes are on the crystal's structure and ground state.", "r²SCAN can give a metal moments that are too large, or that the real one lacks, and can choose the wrong order."], "caution": "The crystal's structure or ground state is in some doubt; see the notes after the results.", "values": {"anisotropy_constant_MJ_per_m3": 0.36, "anisotropy_energy_meV_per_magnetic_atom": 0.1, "easy_axis": "c", "hard_axis": "b", "direction_is_clear_of_the_k_point_error": true, "anisotropy_field_T": 2.9, "magnetic_hardness_parameter": 2.16, "bound_on_the_energy_product_kJ_per_m3": 19, "spin_magnetisation_T": 0.31, "orbital_moments_μB": {"spins along c": {"Nb": -0.002, "Ni1": 0.081, "Ni2": 0.073, "Ni3": 0.04, "Ni4": 0.002, "Ni5": 0.02}, "spins along a": {"Nb": -0.001, "Ni1": 0.087, "Ni2": 0.068, "Ni3": 0.048, "Ni4": 0.002, "Ni5": 0.015}}}, "structure": {"cell": {"a": 5.066, "c": 7.045}, "sites": [["Ta", "1a", 0, 0, 0], ["Nb", "1c", 0.5, 0.5, 0], ["Ni", "1b", 0, 0, 0.5], ["Ni", "1d", 0.5, 0.5, 0.5], ["Ni", "2e", 0, 0.5, 0.5], ["Ni", "2f", 0, 0.5, 0], ["Ni", "8r", 0.2498, 0.2498, 0.2586]], "relaxed_in": "r²SCAN", "starting_structure": "a calculated one from the Alexandria database"}, "ground_state": {"method": "r²SCAN", "program": "dft", "energy_above_hull_meV_per_atom": 33, "magnetic_order": "ferromagnetic", "kind_of_order_is_decided_in_this_method": false}, "notes_on_the_results": {"notes": ["Spin–orbit coupling is added to the collinear state by second variation. In r²SCAN the spin moments within atomic spheres are Ta −0.06; Nb −0.08; Ni1 0.97; Ni2 1.00; Ni3 0.74 and 0.63; Ni5 0.28 μB.", "The easiest direction is c. Spins along a cost 0.102 meV per magnetic atom more, and along b, the hardest, 0.124. The barrier between the first two is K = 0.363 MJ/m³, to within about 0.148 from the k-points and how they are summed. The order has less symmetry than the crystal, and these directions are for one of its domains.", "In meV per magnetic atom, the energy along a less that along c is made of +0.027 from spin–orbit coupling in second variation with smearing, +0.083 from removing the smearing and −0.008 from the dipolar fields between the atoms (without a sample's shape). Half the change in each element's spin–orbit energy is Ta −0.010, Nb +0.000, Ni +0.037. That splits what two elements cause together equally between them, and would add up to the first part if second order were exact. The shares leave out what removing the smearing adds, so they are at best a rough guide to which element causes the anisotropy.", "Orbital moments are means over a site's atoms, projected on orthogonalised (Löwdin) atomic orbitals, in second variation, and positive where parallel to the atom's spin.", "The dipolar part is summed over the spin density of the run without spin–orbit coupling. It leaves out each atom's field on itself, taking an atom to be all the points that lie nearest to it.", "In its projected form, r²SCAN sees the spin density only along the direction that is being tested, so a tilt of the spins away from that direction has no exchange field.", "The finest k-mesh has 5,832 points. The directions' energies are summed on it by tetrahedra, which have no smearing but converge more slowly with the k-mesh. The density, the spin and orbital moments and the elements' shares have a Gaussian smearing of 0.1 eV. The PAW data and the cutoff, of 528 eV, are the defaults of the DFT code.", "The remaining notes are on the crystal's structure and ground state.", "The magnetic order is undecided, since no other order was obtained on this structure.", "A distortion to a lower symmetry shifts atoms by up to 0.01 Å, which is averaged out in the structure that is given."]}, "run_times": {"this_property": ["r²SCAN single point (16 atoms, 216 k-points, spin-polarised): 50 s on 8 vCPUs (Intel Xeon).", "NumPy and SciPy, dipolar sum over the spin density: 7 s on 8 vCPUs (Intel Xeon).", "r²SCAN single point with force-theorem magnetic anisotropy, continued from the converged state, 2 runs (16 atoms, 216 k-points, spin-polarised): 6.9 min (1,728-point k-mesh for the non-self-consistent bands) and 14 min (5,832-point k-mesh for the non-self-consistent bands) on 8 vCPUs (Intel Xeon).", "Together these used 2.9 vCPU-hours."]}}